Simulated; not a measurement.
{"formula": "Cd4As2I3", "space_group": "Pa-3", "property": "relaxed structure and ground state", "method": {"name": "PBEsol", "program": "dft", "in_general": "The crystal is relaxed with density functional theory in a plane-wave PAW code, using PBEsol, a GGA functional, with spin. DFT starts from a learned potential's guess (PET-MAD or PET-OMat) where that lies near the starting structure, and from the starting structure too where the guess goes far. A few collinear magnetic orders are tried wherever a moment survives, and the relaxation keeps the starting symmetry unless such an order lowers it. All this is at 0 K, for perfectly ordered crystals, without zero-point energy, spin–orbit coupling, a Hubbard U or long-range dispersion forces.", "caveats": ["Spin–orbit coupling, which is left out, may narrow this gap. In our tests on 207 iodides, pooled over methods from PBE and r²SCAN to hybrids and G₀W₀, it took 0.2 eV off the gap in the median, and up to 0.5."]}, "structure": {"cell": {"a": 12.96}, "sites": [["Cd", "8c", 0.2207, 0.2207, 0.2207], ["Cd", "24d", -0.0028, 0.2457, 0.5338], ["As", "8c", 0.1064, 0.1064, 0.1064], ["As", "8c", 0.4461, 0.4461, 0.4461], ["I", "24d", 0.0601, 0.7396, 0.6884]], "relaxed_in": "PBEsol", "starting_structure": "a measured one from the Crystallography Open Database", "before_relaxation": {"space_group": "Pa-3", "cell": {"a": 12.993}, "sites": [["Cd", "8c", 0.2176, 0.2176, 0.2176], ["Cd", "24d", 0.0048, 0.2417, 0.5341], ["As", "8c", 0.1033, 0.1033, 0.1033], ["As", "8c", 0.4467, 0.4467, 0.4467], ["I", "24d", 0.0631, 0.7433, 0.6862]]}}, "values": {"volume_Å3_per_atom": 30.23, "density_g_per_cm3": 5.98, "formation_energy_eV_per_atom": -0.319, "band_gap_eV": 1.34, "least_direct_gap_eV": 1.34, "magnetic_order": "none"}, "measured": ["Measured at an unlisted temperature: a = 12.993 Å (Gallay et al., Acta Crystallographica B, 1975; COD 1001624). The relaxed volume is 0.8% smaller. In the measured cell, the relaxed fractional coordinates put every atom within 0.12 Å of its measured place."], "notes_on_the_results": {"notes": ["Relaxed Cd₄As₂I₃: space group Pa-3, 72 atoms in the primitive cell, 30.23 Å³ per atom, 5.98 g/cm³", "Neighbours: Cd1 has 1 As at 2.56 Å and 3 I at 2.92 Å [CdAsI₃, with angles of 90 and 126°]. Cd2 has 2 As at 2.56 and 2.59 Å (145° apart) and 4 I (2 at 2.98 to 3.20 and 2 at 3.68 to 3.70 Å). As1 has 4 Cd at 2.56 Å. As2 has 1 As at 2.42 Å and 3 Cd at 2.59 Å. I has 5 Cd (3 at 2.92 to 3.20 and 2 at 3.68 to 3.70 Å). The shortest Cd–Cd distance is 3.80 Å.", "Formation energy: −0.319 eV per atom, from hcp Cd (space group P6_3/mmc), grey As (space group R-3m) and solid I₂ (space group Cmce).", "Magnetism: no moments survive from a start with parallel spins.", "Band gap (PBEsol): 1.34 eV, direct, at Γ. The valence bands are as high at a point near k = (0.33, 0, 0), to within 0.01 eV. Spin–orbit coupling, which is left out, may narrow this gap. In our tests on 207 iodides, pooled over methods from PBE and r²SCAN to hybrids and G₀W₀, it took 0.2 eV off the gap in the median, and up to 0.5. Here k is in the reciprocal axes of the conventional cell."]}, "run_times": {"this_calculation": ["The learned potential PET-MAD, first guess at the structure, which DFT may not use (72 atoms): 12 s on 4 vCPUs (Intel Xeon).", "PBEsol single point, 2 runs (72 atoms): 24 s (3×3×3 k-mesh) and 26 s (4 k-points, spin-polarised) on 16 vCPUs (AMD EPYC).", "PBEsol relaxation (72 atoms, 4 k-points, 6 steps): 30 s on 16 vCPUs (AMD EPYC).", "PBEsol single point with band energies, 2 runs (72 atoms, 4 k-points): 17 s (bands at 2 k-points) and 49 s (bands at 7 k-points) on 16 vCPUs.", "Together these used 40 vCPU-minutes."]}}